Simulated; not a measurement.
{"formula": "C16H17IO3", "space_group": "P-1", "property": "effective masses", "method": {"name": "r²SCAN+rVV10 without spin–orbit coupling or phonons, as the bare bands' conductivity masses, averaged over each edge's carriers at 300 K", "program": "The DFT code and BoltzTraP2 26.3.1"}, "notes": ["A carrier's mass is the harmonic mean over directions.", "The distance to the next band is the least at one k-point, among the states within 0.1 eV of the edge.", "A density-of-states mass gives the effective density of states at 300 K, and can lie under the conductivity mass where a band isn't parabolic.", "Values are capped at 50 mₑ. A heavier mass is only rough, and the interpolation's noise can make it far too light.", "Coordinates of k are in the reciprocal axes of the conventional cell.", "The remaining notes are on the crystal's structure and ground state.", "In a crystal of molecules, the gap in r²SCAN+rVV10 was typically 35 to 45% narrower than by G₀W₀ in our tests."], "values": {"electron_mass_mₑ": 6.1, "electron_masses_by_direction_mₑ": {"at 17° from the normal to the ab plane": 3.8, "at 16° from a": 6.3, "at 3° from the normal to the ac plane": 15}, "electron_density_of_states_mass_mₑ": 5.4, "effective_density_of_conduction_states_at_300_K_per_cm3": 3.2e+20, "conduction_bottom_at": "zone-boundary point k = (0.5, 0, 0)", "distance_to_the_next_conduction_band_eV": 0.0, "hole_mass_mₑ": 7.5, "hole_masses_by_direction_mₑ": {"at 27° from a": 3.9, "along [1−11]": 8.1, "at 6° from [1−1−1]": "over 50"}, "hole_density_of_states_mass_mₑ": 7.7, "effective_density_of_valence_states_at_300_K_per_cm3": 5.4e+20, "valence_top_at": "zone-boundary point k = (0.5, 0, 0)", "distance_to_the_next_valence_band_eV": 0.01}, "structure": {"cell": {"a": 7.533, "b": 10.038, "c": 10.569, "alpha": 78.79, "beta": 74.4, "gamma": 69.23}, "sites": [["C", "2i", 0.0021, 0.1463, 0.3625], ["C", "2i", 0.0173, 0.2372, 0.4544], ["C", "2i", 0.0304, 0.4233, 0.2529], ["C", "2i", 0.0865, 0.7767, 0.7338], ["C", "2i", 0.1246, 0.3314, 0.8148], ["C", "2i", 0.1272, 0.3347, 0.3685], ["C", "2i", 0.1532, 0.6171, 0.7352], ["C", "2i", 0.1945, 0.6651, 0.4858], ["C", "2i", 0.2917, 0.5792, 0.6008], ["C", "2i", 0.2882, 0.7814, 0.2573], ["C", "2i", 0.2989, 0.7602, 0.3901], ["C", "2i", 0.3207, 0.4266, 0.087], ["C", "2i", 0.3641, 0.8798, 0.1685], ["C", "2i", 0.3945, 0.8361, 0.4304], ["C", "2i", 0.4511, 0.959, 0.2108], ["C", "2i", 0.469, 0.9351, 0.3415], ["H", "2i", 0.0746, 0.3577, 0.9167], ["H", "2i", 0.0602, 0.0307, 0.3756], ["H", "2i", 0.0931, 0.1751, 0.5322], ["H", "2i", 0.1103, 0.2283, 0.8104], ["H", "2i", 0.178, 0.5917, 0.4293], ["H", "2i", 0.2217, 0.5609, 0.8177], ["H", "2i", 0.2172, 0.7211, 0.2249], ["H", "2i", 0.2775, 0.3244, 0.7787], ["H", "2i", 0.2848, 0.5434, 0.0699], ["H", "2i", 0.3289, 0.4648, 0.5952], ["H", "2i", 0.353, 0.8958, 0.0661], ["H", "2i", 0.4259, 0.6001, 0.5961], ["H", "2i", 0.3976, 0.3808, -0.0057], ["H", "2i", 0.4133, 0.384, 0.1588], ["H", "2i", 0.4116, 0.8178, 0.5314], ["H", "2i", 0.4588, 0.0058, 0.6257], ["H", "2i", 0.4948, 0.9614, 0.8573], ["O", "2i", 0.0069, 0.4338, 0.7307], ["O", "2i", 0.1489, 0.3859, 0.1284], ["O", "2i", 0.2747, 0.3437, 0.3861], ["I", "2i", 0.1349, 0.8712, 0.8748]], "relaxed_in": "r²SCAN+rVV10", "starting_structure": "a measured one from the Crystallography Open Database"}, "ground_state": {"method": "r²SCAN+rVV10", "program": "dft", "energy_above_hull_meV_per_atom": 228, "magnetic_order": "none"}, "notes_on_the_results": {"notes": ["Holes, whose edge lies at the zone-boundary point k = (0.5, 0, 0): 3.85 mₑ at 27° from a, 8.09 along [1−11] and 59 at 6° from [1−1−1], with a harmonic mean of 7.50. Their density-of-states mass, with all bands and valleys, is 7.73 mₑ. At the edge's own wavevector, the next band lies 0.14 eV lower. Among the states within 0.1 eV of the edge, that vertical distance falls to about 0.01 eV."], "on_the_method": {"known_error": "We have no test on crystals of molecules or on bands as narrow as its electrons' and holes', whose masses depend strongly on the functional, and whose real carriers often hop as small polarons."}}, "run_times": {"this_property": ["r²SCAN+rVV10 single point with band energies, 6 runs (74 atoms, 12 k-points): from 6 s (bands at 1 k-point) to 57 s (bands at 320 k-points) on 16 vCPUs, summing to 3.4 min.", "BoltzTraP2, band interpolation and Boltzmann transport (74 atoms, 5 bands, 306 irreducible k-points): 3 s on 4 vCPUs (Intel Xeon).", "Together these used 54 vCPU-minutes."]}}